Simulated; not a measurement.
{"formula": "CuS", "space_group": "P6_3/mmc", "property": "the optical frequencies, with the atoms that move in each", "method": {"name": "lattice dynamics at Γ, starting from the crystal as relaxed in SCAN", "program": "VASP 6.6.1", "run_in": "SCAN", "as_run": ["VASP calculated the vibrations at Γ from displacements in SCAN, for the relaxed crystal."], "in_general": "The harmonic frequencies at the zone centre of the primitive cell are calculated in the ground state's own method and magnetic order, for a metal or an insulator. They leave out the longitudinal shift, anharmonicity and the rest of the zone, so they can't show that a crystal is stable. Against 15 or more crystals' measurements, r²SCAN's and HSE06's highest frequency was typically 2 or 3% off, more if soft. Our DFT code gives the force constants, or VASP the forces on displaced atoms, from which our own scripts take them. The scripts impose the crystal's symmetry and the acoustic sum rule, and find the modes."}, "notes": ["VASP calculated the vibrations at Γ from displacements in SCAN, for the relaxed crystal."], "caution": "Some of these results are doubtful; see the notes after them.", "values": {"lowest_optical_vibration_at_Γ_in_cm⁻¹": -12, "highest_vibration_at_Γ_without_the_longitudinal_shift_in_cm⁻¹": 446}, "structure": {"cell": {"a": 3.76, "c": 16.33}, "sites": [["Cu", "2c", "1/3", "2/3", 0.25], ["Cu", "4f", "1/3", "2/3", 0.6068], ["S", "2d", "1/3", "2/3", 0.75], ["S", "4e", 0, 0, 0.0644]], "relaxed_in": "SCAN", "starting_structure": "a measured one from the Crystallography Open Database"}, "notes_on_the_results": {"notes": ["Optical vibrations at Γ in cm⁻¹, each with the element that has the largest share of its kinetic energy: 12i (×2, 68% Cu), 7 (×2, 69% Cu), 25 (92% Cu), 27 (99% Cu), 27 (×2, 68% Cu), 64 (×2, 78% Cu), 66 (×2, 78% Cu), 107 (88% Cu), 110 (78% Cu), 144 (100% Cu), 196 (62% S), 215 (78% S), 242 (×2, 68% S), 242 (×2, 68% S), 256 (87% S), 265 (×2, 78% S), 265 (×2, 78% S), 273 (97% S), 364 (×2, 67% S), 365 (×2, 67% S), 443 (100% S), 446 (100% S).", "The lowest frequency is too near zero to tell whether the crystal would distort, since for such a vibration a real one under 38 cm⁻¹ can't be told from an imaginary one.", "By site, the lowest vibration's kinetic energy is 64% Cu1 and 31% S1.", "With an imaginary vibration, no element's frequency in step with its copies is given, nor the root mean square of all."], "on_the_method": {"caveats": ["The lowest frequency is too near zero to tell whether the crystal would distort, since for such a vibration a real one under 38 cm⁻¹ can't be told from an imaginary one."]}}, "run_times": {"this_calculation": ["VASP, SCAN forces in one displaced cell for Γ phonons, 12 runs (12 atoms, 507 k-points): 4.0 to 20 min each on 16 vCPUs, summing to 1.9 h."]}}